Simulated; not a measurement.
{"material": "amorphous SiO₂/largely crystalline HfO₂ with an oxide layer of 50% Ba and 50% La", "family": "dipole layers between amorphous silica and largely crystalline hafnia", "design": {"dopant": "Ba", "codopant": "La", "share": 50}, "added_cations_1e14_per_cm2": {"Ba": 3.63, "La": 3.63}, "method": "Learned potentials made this structure. NEP89 quenched the two films, and PET-MAD relaxed them, and then, with every mass set to 25 u, melted the middle of the stack at 5000 K, held it at 3200 K for 4.5 ps, cooled it to 1400 K in 9 ps and then to 100 K, and relaxed it. r²SCAN at 500 eV (PAW, Γ point, dipole correction) then relaxed it for up to 12 steps, towards 0.12 eV/Å. Atoms tagged 0 stayed where the potentials put them, and those tagged 2 moved as one body. The undoped stacks' and crystalline oxides' values were calculated beforehand in the DFT code, with the same PAW files. A threshold shift is the vacuum step of a blank, which is the same stack with a layer of HfO₂, less this stack's.", "check_against_measurements": "This method missed its check: for six elements, differences between mean shifts were 0.32 V off, where 0.25 was allowed and predicting no change gives 0.44. That supports a large change's direction, and not its size. The other quantities are unchecked. No measured shift was compared for Ba.", "limits": "There is no silicon channel, gate metal or fixed charge, and the layer was put at the interface by hand. The potentials have no explicit long-range electrostatics. PET-MAD's energies favour large dipoles more than r²SCAN's do, so it probably exaggerates differences between layers. The slab's free faces can set its gap. The melt's height is fixed by an assumed volume for each oxide, which the added thickness mostly repeats.", "note": "This is one small glass. Its step scatters from glass to glass by 0.6 to 1.2 V, depending on the layer, so only the mean of many is a prediction. A state's shares are as the DFT code divides it among the atoms, and another division would give other shares.", "zero_of_the_shifts": "The blank only adds HfO₂ to HfO₂, which should shift nothing, yet its vacuum step lies 0.26 ± 0.05 V from that of the stack with no layer, for an unknown cause. So the zero of these shifts is unsure by about that much, and those from the blank were mostly more negative than the measured ones.", "threshold_shift_of_all_cells_V": {"mean": -1.017, "standard_error": 0.071, "cells": 128, "mean_from_the_stack_with_no_layer": -0.752}, "r2SCAN": {"vacuum_step_hafnia_less_silica_eV": -0.487, "slab_gap_eV": 4.092, "highest_filled_state_shares": {"Si": 0.0, "O": 0.95, "Hf": 0.05, "Ba": 0.0, "La": 0.0}, "lowest_empty_state_shares": {"Si": 0.03, "O": 0.61, "Hf": 0.12, "Ba": 0.21, "La": 0.04}, "threshold_shift_V": -0.909, "largest_force_left_eV_per_angstrom": 0.151, "dopants": {"Ba": {"effective_coordination_number": 6.01, "oxygen_bond_angstrom": 2.739, "share_of_its_oxygens_on_Si": 0.71, "share_of_its_oxygens_on_Hf": 0.38}, "La": {"effective_coordination_number": 5.36, "oxygen_bond_angstrom": 2.387, "share_of_its_oxygens_on_Si": 0.21, "share_of_its_oxygens_on_Hf": 0.74}}, "Si_O_Si_bridges": 41, "oxygens_on_one_Si": 14, "O_O_bonds": 0}, "structure_from_the_learned_potentials": {"cell_angstrom": [10.5, 10.5, 30.0], "elements": "Si O O Si O O O O O O O O O O Si O O O O Si O Si O Si O O O Si O O Si O Si Si O O O O O Si O O Si Si Si Si Si O O O O O O Si Si O O O Si Si Si Si O O O O O O Si Si O O O O Hf O O Hf Hf O O Hf O O O O O Hf Hf O O Hf Hf O O Hf O O O O O Hf O O O Hf Hf Hf O O Hf O O O Hf O O O O O O O O Hf O Hf Hf Hf Hf O O O O O O O O Hf Hf Hf Hf O O O Ba La O O Ba La O O O Ba O O O Ba La O O La", "tags": "100111110011010010000000101011011001100100010100000110010011110011111001221221222221111112221121211121212221121212221122112211212111221212221111111111111111111111", "positions_angstrom": [[5.87, 5.273, 10.055], [6.033, 1.217, 6.491], [3.886, 8.082, 8.807], [3.373, 3.646, 10.872], [1.392, 10.214, 12.033], [1.68, 7.955, 13.529], [10.019, 0.193, 10.193], [7.391, 2.493, 11.526], [4.447, 2.524, 8.217], [1.002, 2.716, 5.454], [4.932, 4.074, 10.658], [9.35, 4.006, 12.138], [8.086, 0.843, 8.176], [1.642, 7.49, 9.995], [3.244, 1.565, 8.747], [6.092, 9.52, 8.023], [2.549, 4.871, 10.122], [9.304, 9.105, 8.225], [6.905, 5.936, 6.219], [1.547, 9.244, 6.058], [5.449, 5.414, 8.47], [9.769, 4.477, 8.686], [0.288, 3.91, 7.586], [2.596, 6.413, 6.181], [8.268, 2.555, 14.098], [10.462, 9.365, 5.778], [7.646, 9.798, 10.377], [6.982, 0.121, 7.193], [3.038, 3.612, 12.422], [5.83, 6.627, 10.874], [2.14, 1.703, 6.069], [1.141, 5.99, 12.001], [6.476, 9.261, 14.367], [4.805, 9.402, 8.994], [7.857, 9.764, 6.124], [9.184, 3.24, 9.549], [6.586, 8.921, 12.697], [8.753, 5.523, 7.996], [1.642, 5.239, 5.582], [1.968, 9.577, 13.397], [5.622, 3.816, 6.318], [9.032, 7.354, 6.162], [8.516, 5.862, 6.432], [9.676, 2.806, 13.27], [4.952, 2.414, 6.666], [10.295, 0.001, 11.818], [9.152, 8.893, 6.59], [4.192, 6.049, 6.161], [2.104, 0.169, 5.516], [2.278, 7.878, 5.476], [9.487, 4.816, 5.571], [2.943, 2.206, 10.198], [9.538, 9.305, 12.541], [5.515, 5.344, 6.834], [2.284, 7.912, 8.558], [5.132, 9.308, 10.553], [2.138, 6.531, 7.736], [2.01, 1.713, 7.705], [8.774, 10.286, 9.259], [1.202, 6.36, 13.581], [1.37, 5.914, 10.425], [8.328, 3.582, 10.898], [3.814, 0.082, 8.585], [1.738, 9.137, 7.661], [10.47, 5.48, 9.772], [10.038, 1.46, 12.474], [7.45, 4.849, 10.373], [5.787, 0.77, 11.964], [6.36, 9.924, 11.4], [0.465, 4.179, 5.996], [3.65, 2.209, 5.719], [6.012, 0.361, 14.579], [7.286, 10.178, 24.48], [2.038, 3.167, 24.497], [6.935, 8.302, 20.192], [2.038, 10.172, 24.485], [4.481, 6.664, 24.546], [2.129, 8.431, 20.326], [5.91, 3.168, 23.006], [9.725, 3.171, 24.543], [7.285, 3.175, 24.473], [0.665, 10.173, 23.013], [9.727, 6.674, 24.537], [8.736, 9.014, 19.736], [1.489, 10.124, 14.854], [0.957, 3.031, 20.885], [5.192, 8.474, 14.954], [3.392, 3.657, 14.414], [6.862, 5.018, 20.175], [2.038, 6.674, 24.496], [4.481, 3.162, 24.541], [0.667, 3.174, 23.022], [4.653, 3.009, 17.925], [0.882, 4.768, 18.815], [10.05, 4.922, 22.728], [4.7, 10.321, 18.44], [2.074, 8.42, 22.534], [0.871, 10.271, 20.863], [6.2, 10.202, 20.846], [5.673, 4.609, 18.59], [7.322, 8.422, 22.528], [10.126, 10.25, 18.998], [10.048, 8.424, 22.722], [3.318, 7.131, 19.48], [2.077, 4.925, 22.54], [8.58, 8.423, 24.11], [3.33, 1.415, 24.119], [7.123, 1.446, 20.399], [3.639, 9.403, 16.961], [7.324, 4.93, 22.524], [2.142, 1.402, 20.402], [4.481, 10.165, 24.544], [1.002, 6.787, 20.91], [9.727, 10.173, 24.536], [8.577, 1.422, 24.107], [7.321, 1.423, 22.522], [5.971, 1.479, 18.769], [8.675, 4.298, 19.76], [10.049, 1.426, 22.723], [4.794, 1.416, 22.722], [3.347, 10.243, 19.914], [8.969, 1.415, 19.695], [4.799, 4.919, 22.731], [3.33, 8.414, 24.119], [7.608, 6.648, 19.183], [6.493, 2.067, 13.295], [8.577, 4.922, 24.111], [3.95, 10.487, 15.296], [5.911, 10.168, 23.011], [2.974, 1.783, 14.841], [3.805, 4.046, 16.45], [9.978, 10.377, 17.03], [2.074, 1.427, 22.534], [4.797, 8.416, 22.728], [0.881, 8.644, 18.81], [7.287, 6.674, 24.49], [6.2, 3.158, 20.91], [0.668, 6.673, 23.019], [5.916, 6.669, 23.016], [3.333, 4.916, 24.124], [10.188, 3.176, 19.139], [9.84, 3.03, 17.208], [5.335, 3.47, 13.993], [3.397, 2.743, 19.426], [8.887, 4.798, 15.755], [0.796, 1.631, 16.159], [7.835, 8.789, 14.994], [3.555, 9.766, 13.377], [4.243, 7.338, 12.562], [10.011, 8.573, 15.443], [4.451, 1.236, 16.902], [0.262, 3.213, 14.372], [9.729, 6.884, 16.832], [8.61, 7.097, 11.768], [10.191, 6.386, 14.1], [1.008, 1.414, 18.728], [2.42, 5.576, 14.308], [4.606, 6.909, 17.16], [9.912, 6.678, 19.022], [5.888, 8.773, 18.548], [5.904, 6.66, 20.966], [2.609, 5.032, 20.234]]}, "structure_after_r2SCAN": {"cell_angstrom": [10.5, 10.5, 30.0], "elements": "Si O O Si O O O O O O O O O O Si O O O O Si O Si O Si O O O Si O O Si O Si Si O O O O O Si O O Si Si Si Si Si O O O O O O Si Si O O O Si Si Si Si O O O O O O Si Si O O O O Hf O O Hf Hf O O Hf O O O O O Hf Hf O O Hf Hf O O Hf O O O O O Hf O O O Hf Hf Hf O O Hf O O O Hf O O O O O O O O Hf O Hf Hf Hf Hf O O O O O O O O Hf Hf Hf Hf O O O Ba La O O Ba La O O O Ba O O O Ba La O O La", "tags": "100111110011010010000000101011011001100100010100000110010011110011111001221221222221111112221121211121212221121212221122112211212111221212221111111111111111111111", "positions_angstrom": [[5.801, 5.275, 10.076], [6.033, 1.217, 6.491], [3.886, 8.082, 8.807], [3.369, 3.638, 10.901], [1.29, 10.133, 11.98], [1.652, 8.147, 13.749], [9.976, 0.272, 10.186], [7.442, 2.549, 11.543], [4.447, 2.524, 8.217], [1.002, 2.716, 5.454], [4.925, 4.003, 10.608], [9.316, 4.192, 12.133], [8.086, 0.843, 8.176], [1.631, 7.515, 9.982], [3.244, 1.565, 8.747], [6.092, 9.52, 8.023], [2.538, 4.904, 10.218], [9.304, 9.105, 8.225], [6.905, 5.936, 6.219], [1.547, 9.244, 6.058], [5.449, 5.414, 8.47], [9.769, 4.477, 8.686], [0.288, 3.91, 7.586], [2.596, 6.413, 6.181], [8.446, 2.603, 14.099], [10.462, 9.365, 5.778], [7.656, 9.704, 10.314], [6.982, 0.121, 7.193], [3.07, 3.602, 12.459], [5.63, 6.602, 10.912], [2.14, 1.703, 6.069], [1.144, 6.222, 12.036], [6.447, 9.069, 14.273], [4.805, 9.402, 8.994], [7.857, 9.764, 6.124], [9.139, 3.285, 9.562], [6.551, 8.817, 12.611], [8.753, 5.523, 7.996], [1.642, 5.239, 5.582], [1.795, 9.799, 13.494], [5.622, 3.816, 6.318], [9.032, 7.354, 6.162], [8.516, 5.862, 6.432], [9.791, 2.996, 13.219], [4.952, 2.414, 6.666], [10.249, 0.184, 11.822], [9.152, 8.893, 6.59], [4.192, 6.049, 6.161], [2.104, 0.169, 5.516], [2.278, 7.878, 5.476], [9.487, 4.816, 5.571], [2.918, 2.216, 10.192], [9.287, 9.688, 12.62], [5.515, 5.344, 6.834], [2.284, 7.912, 8.558], [5.125, 9.37, 10.549], [2.138, 6.531, 7.736], [2.01, 1.713, 7.705], [8.778, 10.286, 9.248], [1.199, 6.532, 13.65], [1.356, 5.955, 10.474], [8.307, 3.69, 10.912], [3.814, 0.082, 8.585], [1.738, 9.137, 7.661], [10.489, 5.472, 9.783], [10.24, 1.737, 12.315], [7.402, 4.938, 10.404], [5.93, 0.735, 11.99], [6.421, 9.888, 11.369], [0.465, 4.179, 5.996], [3.65, 2.209, 5.719], [6.287, 0.222, 14.563], [7.538, 10.602, 24.441], [2.29, 3.591, 24.458], [7.146, 8.699, 20.153], [2.29, 10.596, 24.446], [4.734, 7.088, 24.508], [2.361, 8.837, 20.281], [6.162, 3.591, 22.967], [9.978, 3.595, 24.504], [7.538, 3.598, 24.435], [0.917, 10.596, 22.975], [9.979, 7.098, 24.498], [8.978, 9.35, 19.826], [0.914, 10.468, 14.653], [1.2, 3.432, 20.832], [5.046, 8.49, 14.792], [3.437, 3.77, 14.444], [7.092, 5.428, 20.13], [2.29, 7.098, 24.457], [4.734, 3.586, 24.502], [0.92, 3.597, 22.984], [4.923, 3.383, 17.833], [1.101, 5.143, 18.769], [10.303, 5.346, 22.689], [4.982, 10.744, 18.411], [2.326, 8.844, 22.495], [1.112, 10.674, 20.831], [6.421, 10.612, 20.792], [5.897, 4.986, 18.538], [7.574, 8.845, 22.49], [10.293, 10.603, 19.03], [10.301, 8.847, 22.683], [3.546, 7.531, 19.437], [2.329, 5.348, 22.502], [8.832, 8.846, 24.072], [3.582, 1.838, 24.08], [7.343, 1.865, 20.393], [3.848, 9.853, 16.936], [7.576, 5.354, 22.486], [2.346, 1.792, 20.321], [4.733, 10.588, 24.505], [1.254, 7.193, 20.87], [9.979, 10.596, 24.498], [8.829, 1.846, 24.069], [7.573, 1.847, 22.483], [6.189, 1.908, 18.777], [8.918, 4.725, 19.761], [10.302, 1.849, 22.685], [5.046, 1.839, 22.683], [3.575, 10.65, 19.839], [9.181, 1.807, 19.705], [5.052, 5.342, 22.692], [3.582, 8.838, 24.08], [7.803, 7.054, 19.118], [6.685, 1.998, 13.321], [8.83, 5.346, 24.072], [4.242, 10.856, 15.308], [6.164, 10.592, 22.972], [2.926, 1.986, 15.128], [4.143, 4.408, 16.306], [9.898, 10.613, 17.098], [2.326, 1.851, 22.495], [5.05, 8.84, 22.69], [1.09, 9.033, 18.785], [7.539, 7.097, 24.451], [6.422, 3.585, 20.878], [0.92, 7.097, 22.98], [6.168, 7.092, 22.977], [3.585, 5.339, 24.085], [10.39, 3.567, 19.11], [9.901, 3.416, 17.215], [5.334, 3.202, 13.998], [3.589, 3.103, 19.268], [8.876, 5.1, 15.749], [0.672, 1.858, 16.109], [7.677, 8.262, 14.866], [3.351, 10.145, 13.594], [4.014, 7.624, 12.401], [9.829, 8.818, 15.46], [4.966, 1.614, 16.757], [0.361, 3.482, 14.299], [9.903, 7.114, 16.823], [8.64, 7.19, 11.886], [10.159, 6.562, 14.08], [1.158, 1.77, 18.667], [2.428, 5.691, 14.276], [4.776, 7.244, 17.133], [10.133, 7.045, 19.016], [6.137, 9.193, 18.475], [6.138, 7.066, 20.928], [2.828, 5.415, 20.188]]}, "run_times": ["melt and quench of 2 cells with the learned potential PET-MAD, 64 runs (162 atoms): 1,986 to 5,332 s each on 4 vCPUs (AMD EPYC, Intel Xeon).", "r²SCAN relaxation, 128 runs (162 atoms): 138 to 1,000 s each on 16 vCPUs (AMD EPYC, Intel Xeon).", "HSE06 single point, 4 runs (162 atoms): 457 to 751 s each on 16 vCPUs (AMD EPYC)."]}